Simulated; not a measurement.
{"formula": "SrOsO3", "space_group": "C2/m", "property": "refractive index and optical absorption", "method": {"name": "r²SCAN by independent particles, moved to HSE06's gap, without excitons, local fields, phonons or spin–orbit coupling", "program": "dft", "known_error": "We have no test on magnets, and in our tests on 54 other crystals with direct gaps over 1.2 eV, it missed the refractive index measured below the gap by 3% on average."}, "notes": ["Spin–orbit coupling, which is left out, may change the gap and this spectrum.", "The onsets share the error of HSE06's gap. In our one test on a magnet of a 4d or 5d metal HSE06's gap was about 2 eV wider than the measured one, and in 44 magnetic insulators of 3d metals it missed by 0.7 eV on average.", "The remaining notes are on the crystal's structure and ground state.", "The magnetic orders were compared without spin–orbit coupling, which is strong on Os, and can change which is lowest.", "r²SCAN can choose the wrong magnetic order, or give one to a crystal that really has none."], "caution": "Some of these results are doubtful; see the notes after them.", "structure": {"cell": {"a": 12.936, "b": 5.755, "c": 4.235, "beta": 103.35}, "sites": [["Sr", "4i", 0.1635, 0, 0.2053], ["Os", "4i", 0.4369, 0, 0.2723], ["O", "4g", 0, 0.2832, 0], ["O", "8j", 0.1603, 0.2683, 0.6931]], "relaxed_in": "r²SCAN", "starting_structure": "a calculated one from the Alexandria database"}, "values": {"refractive_index_at_long_wavelengths": 2.36, "electronic_permittivity": 5.58, "refractive_index_at_589_nm": 2.68, "refractive_index_at_589_nm_by_polarisation": {"at 4° from b": 2.33, "at 31° from a": 2.63, "at 44° from c": 3.03}, "birefringence_at_long_wavelengths": 0.424, "birefringence_at_589_nm": 0.694, "abbe_number": null, "onset_of_direct_absorption_at_1_per_μm_eV": 2.35, "onset_above_band_gap_eV": 0.09, "onset_of_direct_absorption_at_10_per_μm_eV": 2.39, "direct_absorption_at_589_nm_per_μm": 0, "efficiency_of_an_ideal_solar_cell_0.5_μm_thick_by_direct_absorption_percent": 14.7}, "ground_state": {"method": "r²SCAN", "program": "dft", "energy_above_hull_meV_per_atom": 2, "magnetic_order": "antiferromagnetic"}, "notes_on_the_results": {"notes": ["Every transition is moved up by 1.22 eV, which makes the least direct gap 2.35 eV, as in HSE06. The band gap in HSE06 is 2.26 eV, and without phonons nothing is absorbed between the two.", "The transition across r²SCAN's least direct gap is weak: its Kane energy 2|p|²/m is 0.04 eV, as a mean over polarisations. The first transition at that point whose mean Kane energy is 1 eV or more lies 2.13 eV higher. But absorption is strong just above that gap, so the transition across the least direct gap doesn't describe the edge.", "Some polarisation reaches 1 per μm at 2.35 eV, and at 2.43 eV all of them do, a spread of 0.08 eV. The first polarisation lies at 12° from c and the last at 4° from b, 85° apart.", "Up to 9 eV, the mean ε₂, smoothed by 0.1 eV, has peaks of 3.9 at 2.5 eV, 2.7 at 3.4 eV, 7.1 at 3.9 eV and 4.6 at 5.9 eV.", "The mean index rises by 0.0453 from 656 to 486 nm, for an Abbe number of 37.2, which doesn't count, since the crystal absorbs at or near those wavelengths.", "Sunlight (AM1.5G) offers 9.6 mA/cm² above the band gap of 2.26 eV, of which a film 500 nm thick on a mirror, with no reflection at its front, absorbs 8.2 by direct transitions. With only the radiative loss of a perfect absorber with that gap, a film's efficiency would be 14.7%. That is as uncertain as the absorption near the edge.", "The shift exceeds the gap that it corrects, so the strength of the absorption near the edge is uncertain. Where that absorption is strong, the index is uncertain too, even at long wavelengths. In a magnet one shift for all transitions is crude, and those within an ion's own shell, which colour many such crystals, are missing. If p, d or f levels of Os form a band edge, spin–orbit coupling mixes them, which can brighten a weak or forbidden transition, though not one that parity forbids, and can shrink the spread between polarisations.", "The remaining notes are on the crystal's structure and ground state.", "Without a U, the gap in r²SCAN of a compound with moments on an open d shell can be several times too narrow."]}, "run_times": {"this_property": ["HSE06 single point with band energies (20 atoms, 30 k-points, bands at 11 k-points, spin-polarised): 83 s on 16 vCPUs (Intel Xeon).", "r²SCAN single point with independent-particle optics (20 atoms, 140 k-points, 70-point k-mesh for the optics, 192 bands, k·p interpolation between the k-points, spin-polarised): 98 s on 16 vCPUs (Intel Xeon).", "r²SCAN single point with independent-particle optics (20 atoms, 140 k-points, 1 k-point for the optics, 67 empty bands, spin-polarised): 64 s on 16 vCPUs (Intel Xeon).", "Together these used 65 vCPU-minutes."]}}